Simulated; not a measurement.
{"formula": "In2O3", "space_group": "Ia-3", "property": "a dopant's or impurity's charge states, levels and formation energy", "of": {"defect": "interstitial Cr"}, "series": ["Guests between the atoms in In2O3 (Ia-3)", "Cr between the atoms in different crystals"], "results": {"r²SCAN": {"method": {"name": "r²SCAN supercell at one k-point, searched from several starting structures in PBEsol, corrected for its size, and set against HSE06's band edges", "program": "VASP 6.6.1 for the supercells and the alignment of the band edges, and our DFT code for the host's permittivities, gap in HSE06 and competing phases, with our own scripts for the search, the relaxations and the size correction", "known_error": "As it's run here, against 10 measured levels of interstitials (all in Si or Ge), this method was 0.08 eV off on average, or 7% of the gap (18% at worst), where guessing mid-gap is 27% off. Any that it didn't find in the gap (2) count as at its edge. That passed our mark. The tests of the method as it's run here weren't blind: the calculation, and our rules for which values count, were refined after results on those cases had been seen, though nothing was fitted to them. Formation energies were checked only for 8 interstitial 3d metals in Si, and were 0.43 eV (16%) from measured ones on average, and mostly too low.", "formation_energies": "They are VASP's, and aren't shifted to our DFT code's, since no repeat in that code gave one. Only one of the host's elements is set by our DFT code's formation energy of the host. VASP's PAW files here are lighter, and on 247 binary compounds such files' formation energies differed from our DFT code's by 2% on average, but by up to 0.6 eV an ion in oxides."}, "values": {"stable_charges": null, "transition_levels": null, "formation_energy_with_fermi_level_at_valence_band_top_eV": null, "formation_energy_with_fermi_level_in_mid_gap_eV": null}}, "HSE06": {"method": {"name": "HSE06 supercell at one k-point, with the atoms relaxed from where r²SCAN left them after a search in PBEsol, and also from where the other hybrid did, and corrected for its size", "program": "Our DFT code, after the semilocal runs in VASP 6.6.1, with our own scripts for the search, the relaxations and the size correction", "known_error": "As it's run here, against 9 measured levels of interstitials (all in Si or Ge), this method was 0.13 eV off on average, or 12% of the gap (28% at worst), where guessing mid-gap is 26% off. Any that it didn't find in the gap (2) count as at its edge. That missed our pass mark, since it lacked over a fifth of the levels. It gave no value for 1 more. The tests of the method as it's run here weren't blind: the calculation, and our rules for which values count, were refined after results on those cases had been seen, though nothing was fitted to them."}, "values": {"stable_charges": null, "transition_levels": null}}, "DD-RSH-CAM": {"method": {"name": "DD-RSH-CAM supercell at one k-point, with the atoms relaxed from where r²SCAN left them after a search in PBEsol, and also from where the other hybrid did, and corrected for its size", "program": "Our DFT code, after the semilocal runs in VASP 6.6.1, with our own scripts for the search, the relaxations and the size correction", "known_error": "As it's run here, against 9 measured levels of interstitials (all in Si or Ge), this method was 0.23 eV off on average, or 20% of the gap (54% at worst), and mostly too high, where guessing mid-gap is 26% off. Any that it didn't find in the gap (2) count as at its edge. That missed our pass mark, since it lacked over a fifth of the levels. It gave no value for 1 more. The tests of the method as it's run here weren't blind: the calculation, and our rules for which values count, were refined after results on those cases had been seen, though nothing was fitted to them."}, "values": {"stable_charges": null, "transition_levels": null}}}, "agreement": "No functional gave this defect settled charges or levels, so there are none to compare. At a charge of +6 their spins differ, with a net moment of 0 μB in r²SCAN, 4 μB in HSE06 and 4 μB in DD-RSH-CAM.", "explaining_quantities": {"about": "These are for the first supercell, and the charges that came out stable, except those whose energy is only an estimate. Each functional relaxes from the last one's structure, and stops once it's predicted to gain under 8 meV more (16 in r²SCAN, after its first step), so distances may be a few hundredths of an Å off its own minimum, or still the last one's. One k-point can split bonds that should be equal, by as much as 6% for a soft centre in a narrow gap, and so a splitting of that size doesn't show a real distortion. A guest's move off its site may be false too. Orbitals are Kohn–Sham ones at the supercell's one k-point, which misses the band edges, and count from that functional's own valence-band top with no correction for the cell's charge, so they aren't transition levels. The nearest atoms needn't all be bonded.", "host_band_edges_on_r²SCAN's_structure_with_the_mean_potentials_aligned": {"r²SCAN": {"valence_band_top_eV": 0.0, "conduction_band_bottom_eV": 1.66}, "HSE06": {"valence_band_top_eV": -0.75, "conduction_band_bottom_eV": 1.85}}, "r²SCAN": {"moments_and_shares": "within VASP's atomic spheres", "by_charge": {"+4": {"is_settled": false, "nearest_atoms_Å": {"O": [1.79, 1.88, 1.9, 1.97, 2.17]}, "largest_move_of_a_host_atom_Å": 0.68, "the_cell's_moment_μB": 2, "moment_on_the_guest_μB": 1.88, "highest_filled_orbital": {"eV": 0.03, "percent_on_the_guest": 51}, "lowest_empty_orbital": {"eV": 0.9, "percent_on_the_guest": 67}}, "+3": {"is_settled": false, "nearest_atoms_Å": {"O": [1.98, 1.98, 1.99, 2.15, 2.17, 2.18]}, "largest_move_of_a_host_atom_Å": 0.56, "the_cell's_moment_μB": 3, "moment_on_the_guest_μB": 2.61, "highest_filled_orbital": {"eV": 0.21, "percent_on_the_guest": 58}, "lowest_empty_orbital": {"eV": 2.34, "percent_on_the_guest": 1}}}}, "HSE06": {"moments_and_shares": "Hirshfeld's and Voronoi's, in our DFT code", "by_charge": {"+3": {"is_settled": false, "nearest_atoms_Å": {"O": [1.98, 1.99, 1.99, 2.14, 2.15, 2.15]}, "largest_move_of_a_host_atom_Å": 0.53, "the_cell's_moment_μB": 3, "moment_on_the_guest_μB": 2.73, "highest_filled_orbital": {"eV": -0.12, "percent_on_the_guest": 14}, "lowest_empty_orbital": {"eV": 3.31, "percent_on_the_guest": 1}}}}, "DD-RSH-CAM": {"moments_and_shares": "Hirshfeld's and Voronoi's, in our DFT code", "by_charge": {"+6": {"is_settled": false, "nearest_atoms_Å": {"O": [1.75, 1.77, 1.77, 1.77]}, "largest_move_of_a_host_atom_Å": 0.5, "the_cell's_moment_μB": 4, "moment_on_the_guest_μB": 1.85, "highest_filled_orbital": {"eV": -0.02, "percent_on_the_guest": 0}, "lowest_empty_orbital": {"eV": 3.81, "percent_on_the_guest": 0}}, "+3": {"is_settled": false, "nearest_atoms_Å": {"O": [1.98, 1.98, 1.98, 2.11, 2.12, 2.12]}, "largest_move_of_a_host_atom_Å": 0.51, "the_cell's_moment_μB": 3, "moment_on_the_guest_μB": 2.78, "highest_filled_orbital": {"eV": -0.16, "percent_on_the_guest": 0}, "lowest_empty_orbital": {"eV": 4.42, "percent_on_the_guest": 1}}}}}, "structure": {"host": {"relaxed_in": "r²SCAN", "relaxed_by": "our DFT code", "cell": {"a": 10.157}, "sites": [["In", "8a", 0, 0, 0], ["In", "24d", 0.2839, 0, 0.25], ["O", "48e", 0.0954, 0.1401, 0.6322]], "starting_structure": "a measured one from the Crystallography Open Database"}, "defect_in_r²SCAN": {"supercell_vectors_Å": [[0.0, 0.0, -10.157], [0.0, 10.157, 0.0], [10.157, 0.0, 0.0]], "the_16_nearest_atoms_from_the_guest_by_charge_Å": {"+4, not settled": [["O", 0.08, 0.07, -1.79], ["O", 0.09, -1.87, 0.21], ["O", -0.1, 1.88, 0.27], ["O", -1.95, 0.04, 0.21], ["O", 2.17, 0.08, -0.09], ["O", 0.12, -0.25, 2.42], ["In", 1.58, 1.81, -1.22], ["In", -1.63, -1.62, -1.42], ["In", -1.34, 1.39, 1.99], ["In", 1.8, -1.35, 1.64], ["O", -0.21, -2.69, -2.47], ["O", -2.63, -0.22, -2.55], ["O", 0.18, 2.82, -2.46], ["In", -1.24, 1.32, -3.29], ["O", -2.69, -2.7, -0.03], ["In", 1.35, -3.43, -1.08]], "+3, not settled": [["O", -1.98, 0.07, 0.09], ["O", 0.08, 0.08, -1.98], ["O", 0.09, -1.99, 0.08], ["O", -0.21, 2.14, 0.09], ["O", 0.09, -0.22, 2.16], ["O", 2.17, 0.08, -0.21], ["In", -1.54, -1.56, -1.55], ["In", 1.47, 1.79, -1.38], ["In", -1.38, 1.46, 1.8], ["In", 1.8, -1.39, 1.47], ["O", -2.64, -0.24, -2.7], ["O", -2.7, -2.66, -0.23], ["O", -0.23, -2.71, -2.65], ["O", 2.52, 2.88, 0.17], ["O", 0.18, 2.51, 2.89], ["O", 2.89, 0.16, 2.52]]}}}, "notes": {"on all the methods": ["Charges from +6 to +2 were calculated, in a supercell of 80 atoms whose images lie 10.2 Å apart. There, at one mean-value k-point, away from Γ, VASP relaxed 33 defect structures with PBEsol, and then, with r²SCAN, the best at each charge that the defect held. A relaxation stops, often at its first step in the second functional, once it is predicted to gain under 4 meV more in the first or 8 meV in the second (16 after its first step), and that gain is counted. One that runs out of steps may have up to 50 meV left. The size correction (after Kumagai and Oba) uses a static permittivity of 10.5.", "Only its likeliest places were calculated, so a lower one may have been missed.", "A guest that takes a host atom's site, and leaves that atom between the others, can count as this defect too, but the search often misses such forms. The values aren't compared with those of the two as separate defects, which may cost less.", "Only the nearest neighbours are listed, so longer bonds may be left out.", "Every value leaves out spin–orbit coupling, which in r²SCAN hardly changes the host's gap.", "The host was relaxed with its symmetry kept. On a coarser k-mesh that both codes took, VASP's gap with the supercell's PAW files differs from our DFT code's in HSE06 by +0.003 eV (+0.1%), and in DD-RSH-CAM by −0.003 eV (−0.1%).", "DD-RSH-CAM's share of exact exchange comes from the electronic permittivity in r²SCAN, and wasn't made self-consistent. Fitted to the screening in the random-phase approximation on r²SCAN's bands, its inverse range is 1.40 Å⁻¹.", "The search can miss a lower structure. In the quickest 59 settled defects of a random sample, twelve further random starting structures at each charge that they held lowered the least energy at some Fermi level by over 0.1 eV in 8, in r²SCAN's first supercell, and by up to 1.3 eV (26% of that gap). This record's search had no such random structures.", "To scale any error here, 0.1 eV is 3.8% of this crystal's gap in HSE06. The tests and other runs of ours that the methods' notes cite mostly used earlier builds of the programs."], "on r²SCAN": ["The band edges are HSE06's, by our DFT code, 2.6 eV apart, with the top placed by VASP. Aligned by the mean electrostatic potential, HSE06's valence-band top lies 0.75 eV below r²SCAN's, and its conduction-band bottom 0.19 eV above r²SCAN's, whose gap is 1.66 eV with the supercell's settings. Unless it is said below, a deep level stays put while those edges move, so its depth changes by that edge's shift.", "The defect's levels aren't settled, since at a charge of +6 and +2 a run didn't finish or didn't settle.", "The study goes on without counting those runs of the defect, so none of the numbers below is settled. That leaves no calculated state at a charge of +2, though one there may be stable. It may lie far lower, so any formation energy below may be far too high, and any charge beyond those that were calculated is a guess. As the Fermi level rises through the gap, the defect's charge goes from +4 to +3, then +2, then +1, then 0. (+4/+3) lies 0.20 eV above the valence-band top and 2.40 eV below the conduction-band bottom. (+3/+2) isn't settled: at a charge of +2, a state that holds its electron may be missing. (+2/+1) isn't settled: at a charge of +2, a state that holds its electron may be missing. (+1/0) isn't settled: at a charge of +1, a further electron may well be held like the one before it, but this method can't show by how much. It isn't known whether the defect can turn negative.", "At a charge of +4, with two unpaired electrons and 91% of the atoms' spin on one Cr, it has 5 O at 1.79 to 2.17 Å. At a charge of +3, with three unpaired electrons and 97% of the atoms' spin on one Cr, it has 6 O at 1.98 to 2.18 Å.", "Formation energy, not settled: −0.54 eV with the Fermi level in mid-gap (−4.65 eV at the valence-band top and 3.01 eV or less at the conduction-band bottom), under the conditions of growth that favour the defect most, with a chemical potential, counted from the element at 0 K, of −1.53 eV for Cr, in equilibrium with solid InO from Alexandria and solid Cr₂O₃ from the Materials Project. Where the energy is below zero, the defect would form until it had moved the Fermi level.", "At a charge of +4 the defect can capture an electron from the conduction-band bottom, which frees 2.40 eV. Its luminescence isn't settled, since its levels aren't, so these numbers are only for information. The atoms then move, by 3.3 amu^½ Å in mass-weighted distance, and give 1.06 eV to phonons, so the emission peaks at 1.34 eV. Of that relaxation, 0.16 eV is the correction for the cell's size, mostly for the ions' polarisation beyond it. The motion and its forces are only those within the cell. By the forces that set off that motion, the phonons' mean energy is 58 meV, and so the Huang–Rhys factor is 18. That makes the band 0.58 eV wide at half its height in the cold, and 0.65 eV at 300 K. The two states' parabolas cross 0.42 eV up, which is the classical barrier to capture without light. Any error in HSE06's gap passes into these energies.", "At a charge of +6, +4 and +2 at least one starting structure didn't settle, or moved atoms too far out for this cell, and is left out. Where Cr has a partly filled d or f shell, its levels are less sure, since r²SCAN misplaces such a shell. At a charge of +6 a state with four unpaired electrons lay lowest in PBEsol, but had some of its charge in a band. So the one that was kept, with no unpaired electrons, may be an excited state, and that charge more stable than it seems. That near the valence-band top, and at so high a charge, (+4/+3) may not lie in the gap at all, given the error of the correction for the cell's size.", "The chemical potentials rest on energies at 0 K in r²SCAN, by our DFT code, of the elements, the host and any competing phases, each relaxed within its symmetry and searched for lower magnetic states in small cells. Those phases were picked from lists of known and predicted crystals by earlier calculations and learned potentials' estimates, so one may have been missed. Unmeasured cells that seem to be only the host with a little of the guest weren't counted.", "The potentials depend on a compound of which our lists have no measured structure. If it isn't really so stable, the defect would usually cost less."], "on HSE06": ["The defect's levels aren't settled, since at a charge of +6 and +2 a run didn't finish or didn't settle. The study goes on without counting those runs of the defect, so none of the numbers below is settled. That leaves no calculated state at a charge of +2, though one there may be stable. It may lie far lower, so any formation energy below may be far too high, and any charge beyond those that were calculated is a guess.", "Our DFT code then relaxed the perfect cell and six of the defect's structures in HSE06, on the same lattice. The perfect cell's atoms hardly moved. The valence-band top and the gap of 2.61 eV are HSE06's by our DFT code for the crystal's own cell, whose atoms were relaxed likewise, but on a k-mesh and with its symmetry kept. That hardly changed the gap.", "At each structure's end our DFT code searched for a lower electronic state, with the net spin free. The atoms were held in that search, so it can miss a state that is lower only once they have moved. For the states that count it found none more than 0.03 eV lower.", "At a charge of +6 the defect was also relaxed from the structure and spin that it has in DD-RSH-CAM, which gave no clearly lower state that it holds tightly.", "As the Fermi level rises through the gap, the defect's charge goes from +3 to +2, then +1, then 0. (+3/+2) isn't settled: at a charge of +2, a state that holds its electron may be missing. (+2/+1) isn't settled: at a charge of +2, a state that holds its electron may be missing. (+1/0) isn't settled: at a charge of +1, a further electron may well be held like the one before it, but this method can't show by how much. It isn't known whether the defect can turn negative.", "Counting from the valence-band top, the study from r²SCAN's energies, in the same gap, has (+4/+3) at 0.20 eV; (+3/+2) not settled; (+2/+1) not settled; (+1/0) not settled.", "At a charge of +3, with three unpaired electrons and 91% of the atoms' spin on one Cr, it has 6 O at 1.98 to 2.15 Å.", "The defect's own relaxation in HSE06 gained 0.68 eV at +6, 0.37 eV at +5, 0.08 eV at +4 and 0.04 eV at +3.", "At a charge of +6, +4 and +2 at least one starting structure didn't settle, or moved atoms too far out for this cell, and is left out. Where Cr has a partly filled d or f shell, its levels are less sure, since its starting structures and spins come from semilocal functionals, and a hybrid too can misplace such a shell."], "on DD-RSH-CAM": ["The defect's levels aren't settled, since at a charge of +6 and +2 a run didn't finish or didn't settle. The study goes on without counting those runs of the defect, so none of the numbers below is settled. That leaves no calculated state at a charge of +2, though one there may be stable. It may lie far lower, so any formation energy below may be far too high, and any charge beyond those that were calculated is a guess.", "Our DFT code then relaxed the perfect cell and seven of the defect's structures in DD-RSH-CAM, on the same lattice. The perfect cell's atoms moved by up to 0.01 Å, which gained 0.03 eV, and the defect's structures were given the same moves beforehand. The valence-band top and the gap of 3.68 eV are DD-RSH-CAM's by our DFT code for the crystal's own cell, whose atoms were relaxed likewise, but on a k-mesh and with its symmetry kept. That hardly changed the gap. DD-RSH-CAM's share of exact exchange falls from 100% at short range to 23% at long range, which is the inverse of the crystal's electronic permittivity, and is half way between at 0.3 Å.", "At each structure's end our DFT code searched for a lower electronic state, with the net spin free. The atoms were held in that search, so it can miss a state that is lower only once they have moved. For the states that count it found none more than 0.03 eV lower.", "At a charge of +6 the defect was also relaxed from the structure and spin that it has in HSE06, which gave no clearly lower state that it holds tightly. At a charge of +5 the defect was also relaxed from the structure and spin that it has in HSE06, which gave the state that counts, whose gain on relaxing is from there.", "As the Fermi level rises through the gap, the defect's charge goes from +6 to +3, then +2, then +1, then 0. (+6/+3) lies 0.69 eV above the valence-band top and 2.99 eV below the conduction-band bottom. It takes more than one electron at once (negative U), and there the charge +5 lies 1.65 eV higher and +4 lies 0.65 eV higher. (+3/+2) isn't settled: at a charge of +2, a state that holds its electron may be missing. (+2/+1) isn't settled: at a charge of +2, a state that holds its electron may be missing. (+1/0) isn't settled: at a charge of +1, a further electron may well be held like the one before it, but this method can't show by how much. It isn't known whether the defect can turn negative.", "Counting from the valence-band top, the study from r²SCAN's energies, in HSE06's gap of 2.6 eV, has (+4/+3) at 0.20 eV; (+3/+2) not settled; (+2/+1) not settled; (+1/0) not settled. That puts (+4/+3) 2.40 eV below HSE06's conduction-band bottom.", "At a charge of +3, with three unpaired electrons and 92% of the atoms' spin on one Cr, it has 6 O at 1.98 to 2.12 Å. At a charge of +6, with four unpaired electrons and 88% of the atoms' spin on one Cr and two O, it has 4 O at 1.77 Å.", "The defect's own relaxation in DD-RSH-CAM gained 1.88 eV at +6, 0.08 eV at +5, 0.25 eV at +4 and 0.10 eV at +3.", "At a charge of +6, +4 and +2 at least one starting structure didn't settle, or moved atoms too far out for this cell, and is left out. Where Cr has a partly filled d or f shell, its levels are less sure, since its starting structures and spins come from semilocal functionals, and a hybrid too can misplace such a shell. At a charge of +6 the correction for the cell's size is 4.5 eV. It takes the charge as a point, and hasn't been tested here at so high a charge, so what rests on that state is less sure than usual."]}, "run_times": ["HSE06 single point, with a search for lower states, in our DFT code (80 atoms): 14 s on one H100.", "HSE06 relaxation, with a search for lower states, in our DFT code, 5 runs (80 to 81 atoms): 13 to 59 s each on one H200.", "HSE06 band edges of the host in our DFT code (40 atoms): 54 s on 16 vCPUs (AMD EPYC).", "HSE06 relaxation of the host's own cell in our DFT code (40 atoms): 105 s on 8 vCPUs (AMD EPYC).", "HSE06 band edges of the host in our DFT code (40 atoms): 225 s on 8 vCPUs (Intel Xeon).", "HSE06 relaxation, with a search for lower states, in our DFT code, 3 runs (80 to 81 atoms): 18 to 46 s each on one H100.", "DD-RSH-CAM single point, with a search for lower states, in our DFT code (80 atoms): 454 s on 8 vCPUs (AMD EPYC).", "DD-RSH-CAM relaxation, with a search for lower states, in our DFT code (80 atoms): 398 s on 8 vCPUs (AMD EPYC).", "DD-RSH-CAM band edges of the host in our DFT code (40 atoms): 102 s on 16 vCPUs (AMD EPYC).", "DD-RSH-CAM relaxation of the host's own cell in our DFT code (40 atoms): 226 s on 8 vCPUs (Intel Xeon).", "DD-RSH-CAM band edges of the host in our DFT code (40 atoms): 318 s on 8 vCPUs (AMD EPYC).", "DD-RSH-CAM relaxation, with a search for lower states, in our DFT code, 4 runs (80 to 81 atoms): 24 to 87 s each on one H100.", "DD-RSH-CAM relaxation, with a search for lower states, in our DFT code, 4 runs (81 atoms): 49 to 93 s each on one H200."]}